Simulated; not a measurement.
{"formula": "Rb3Mg2SnF9", "space_group": "P-3m1", "property": "orbital make-up of the electronic states", "method": {"name": "r²SCAN, with Löwdin's projections of the states", "program": "our DFT code", "known_error": "In our tests on 61 crystals, our DFT code and VASP agreed within 0.05 eV on a centre and 1 point on a share nine times in ten, but another choice of orbitals often changes a share by 10 to 60% of itself, and typically moves a centre by 0.1 eV, or by 0.3 for an early metal's d and 0.7 for a metal's p."}, "notes": ["Our DFT code projects the states on free atoms' orbitals, made orthogonal by Löwdin's method, and our own script averages over energy, so counts and shares are approximate.", "A shell's centre is the mean energy of the middle 80% of its filled states, over all its element's atoms, and its marks are the means around their 10% and 90% points. Its count includes its share of the bonds, so a formally empty shell has one too.", "What a shell has below the lowest energy that is counted, as in the 2s bands of N, O and F, is left out, so its count can be short.", "Energies are from the valence-band top, and states are counted down to −12 eV, or −17 for Rb 4p and Sn 5s. A shell may have gaps between its marks, so its centre is a mean and needn't be a level. Weight in a distant band can pull a mark far out, and the centre too.", "The shares of the highest filled and the lowest empty state are means over any states that are degenerate with them. Those within 0.3 eV can differ, since a flatter band nearby can outweigh that state.", "The rest of the states lies in shells that aren't named, such as most elements' outer s, or in no orbital, as between the atoms. Most metals' empty p shells aren't projected on, so their neighbours' counts and shares take in part of that weight.", "These states are calculated without spin–orbit coupling, which would split Rb 4p and Sn 5p.", "The remaining notes are on the crystal's structure and ground state.", "The gap of a halide in r²SCAN is typically 25 to 35% too narrow, by our tests.", "With spin–orbit coupling a gap in r²SCAN is usually too narrow, so it needn't be nearer the real one than the gap without."], "values": {"filled_shells": {"Rb 4p": {"electrons_per_atom": 6.0, "centre_eV": -9.58, "lower_mark_eV": -9.8, "upper_mark_eV": -9.2}, "Sn 5s": {"electrons_per_atom": 1.8, "centre_eV": -3.2, "lower_mark_eV": -7.2, "upper_mark_eV": 0.0}, "Sn 5p": {"electrons_per_atom": 0.7, "centre_eV": -4.95, "lower_mark_eV": -7.5, "upper_mark_eV": -3.9}, "F 2p": {"electrons_per_atom": 5.8, "centre_eV": -3.81, "lower_mark_eV": -5.2, "upper_mark_eV": -3.0}}, "shares_within_0.3_eV_of_the_valence_band_top_percent": {"Sn 5s": 49, "F 2p": 45, "the rest": 6}, "shares_within_0.3_eV_of_the_conduction_band_bottom_percent": {"Sn 5p": 68, "F 2p": 10, "the rest": 21}, "shares_of_the_highest_filled_state_percent": {"Sn 5s": 49, "F 2p": 46, "the rest": 4}, "shares_of_the_lowest_empty_state_percent": {"Sn 5p": 63, "F 2p": 10, "the rest": 27}}, "structure": {"cell": {"a": 5.977, "c": 7.47}, "sites": [["Rb", "1a", 0, 0, 0], ["Rb", "2d", "1/3", "2/3", 0.3269], ["Mg", "2d", "1/3", "2/3", 0.8531], ["Sn", "1b", 0, 0, 0.5], ["F", "3e", 0.5, 0, 0], ["F", "6i", 0.1793, 0.8207, 0.6934]], "relaxed_in": "r²SCAN", "starting_structure": "a calculated one from the Alexandria database"}, "ground_state": {"method": "r²SCAN", "program": "our DFT code", "energy_above_hull_meV_per_atom": 59, "magnetic_order": "none"}, "notes_on_the_results": {"notes": ["The highest energy at which Rb 4p holds most of the states is −9.23 eV, and the next band begins 1.85 eV above that."]}, "run_times": {"this_property": ["Our DFT code, r²SCAN single point with density of states (15 atoms, 100 k-points, 968-point k-mesh for the density of states): 14 s on 16 vCPUs (Intel Xeon)."]}}